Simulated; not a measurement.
{"formula": "TbMnO3", "space_group": "Pnma", "property": "relaxed structure and ground state", "method": {"name": "PBEsol", "program": "our DFT code", "in_general": "The crystal is relaxed with density functional theory in our DFT code, a plane-wave PAW code, using PBEsol, a GGA functional, with spin. DFT starts from a learned potential's guess (PET-MAD or PET-OMat) where that lies near the starting structure, and from the starting structure too where the guess goes far. A few collinear magnetic orders are tried wherever a moment survives, and the relaxation keeps the starting symmetry unless such an order lowers it. All this is at 0 K, for perfectly ordered crystals, without zero-point energy, spin–orbit coupling, a Hubbard U or long-range dispersion forces.", "caveats": ["Holding 4f in the core can leave false steps in formation energy against La and Lu, which keep it in the valence. We haven't measured them in PBEsol. A frozen 4f shell overstates the lanthanides' contraction. In our r²SCAN tests against measured cells, insulators' volumes were typically 2% too large with Pr or Nd and 1 to 2% too small with Dy to Tm, against 0.5% too large with Y, La or Lu.", "Tb's filled 4f level can really lie above the anions' bands, and narrow the gap greatly. Tb₂O₃'s measured optical gap is 3.8 eV (quoted by Gillen et al., arXiv:1208.0503), while in our test HSE06 gave 5.1 with that shell frozen.", "Our PAW files hold the 4f electrons of Tb in the core, as those of a trivalent ion, so its 4f moments and levels are left out unless a method treats that shell by name."]}, "notes": ["Tb is calculated as trivalent, with its 4f electrons held in the core, so their moment and levels are left out. Its PAW file is pslibrary's, regenerated by Quantum ESPRESSO 7.5's atomic code with an added f projector that was set by agreement with VASP."], "structure": {"cell": {"a": 5.824, "b": 7.295, "c": 5.208}, "sites": [["Tb", "4c", 0.0869, 0.25, 0.4793], ["Mn", "4a", 0, 0, 0], ["O", "4c", 0.4685, 0.25, 0.6072], ["O", "8d", 0.175, 0.5517, 0.7007]], "relaxed_in": "PBEsol", "starting_structure": "a measured one from the Crystallography Open Database", "before_relaxation": {"space_group": "Pnma", "cell": {"a": 5.856, "b": 7.401, "c": 5.302}, "sites": [["Tb", "4c", 0.081, 0.25, 0.4836], ["Mn", "4a", 0, 0, 0], ["O", "4c", 0.4694, 0.25, 0.6083], ["O", "8d", 0.1733, 0.5523, 0.7085]]}}, "values": {"volume_Å3_per_atom": 11.06, "density_g_per_cm3": 7.86, "formation_energy_eV_per_atom": -2.705, "band_gap_eV": 0.42, "least_direct_gap_eV": 0.56, "magnetic_order_without_4f_moments": "antiferromagnetic", "net_spin_moment_without_4f_moments_μB_per_formula_unit": 0.0, "largest_atomic_spin_moment_without_4f_moments_μB": 2.94}, "measured": ["Measured at an unlisted temperature: a = 5.856 Å, b = 7.401 Å and c = 5.302 Å (Blasco et al., Physical Review B 62, 5609, 2000; COD 1525688). The relaxed volume is 3.7% smaller. In the measured cell, the relaxed fractional coordinates put every atom within 0.05 Å of its measured place."], "notes_on_the_results": {"notes": ["Relaxed TbMnO₃: space group Pnma, 20 atoms in the primitive cell, 11.06 Å³ per atom, 7.86 g/cm³", "Neighbours: Tb has 8 O at 2.26 to 2.54 Å [1 more O at 3.13 Å]. Mn has 6 O (2 at 1.90, 2 at 1.92 and 2 at 2.19 Å) [MnO₆ octahedron, uneven bonds, angles 87 to 93°]. O1 has 2 Mn at 1.92 Å (144° apart) and 2 Tb at 2.26 and 2.32 Å. O2 has 2 Mn at 1.90 and 2.19 Å and 3 Tb (1 at 2.30, 1 at 2.47 and 1 at 2.54 Å). The shortest Tb–Mn distance is 3.02 Å, Mn–Mn 3.65 Å and Tb–Tb 3.77 Å.", "Formation energy: −2.705 eV per atom, from hcp Tb (space group P6_3/mmc), α-Mn (space group I-43m, taken as ferrimagnetic, unlike the real metal) and O₂ molecules.", "Holding 4f in the core can leave false steps in formation energy against La and Lu, which keep it in the valence. We haven't measured them in PBEsol. A frozen 4f shell overstates the lanthanides' contraction. In our r²SCAN tests against measured cells, insulators' volumes were typically 2% too large with Pr or Nd and 1 to 2% too small with Dy to Tm, against 0.5% too large with Y, La or Lu. Tb's filled 4f level can really lie above the anions' bands, and narrow the gap greatly. Tb₂O₃'s measured optical gap is 3.8 eV (quoted by Gillen et al., arXiv:1208.0503), while in our test HSE06 gave 5.1 with that shell frozen.", "Magnetism: antiferromagnetic, with no net moment. Spins are opposed in all of the Mn–Mn pairs at 3.65 Å and in half at 3.91 Å. The spins form (120) layers 1.5 Å apart, two up and two down. The pairs that O bridges at over 140° are Mn–O–Mn at 3.65 Å (144°), all opposed; and Mn–O–Mn at 3.91 Å (145°), half opposed. The moments within atomic spheres, whose radii are about 0.4 of each atom's shortest bond and so grow with it, are Mn ±2.94; O2 ±0.06 and 0.00 μB. Tb's 4f moment is left out, since its 4f electrons are held in the core.", "This is the lowest state found from 17 collinear starts. On the structure relaxed from parallel spins, rougher runs with fewer k-points give the states these energies in meV per Mn, by the share of Mn–Mn pairs that are opposed: parallel, 0; none at 3.75 Å, half at 3.84 Å and none at 5.24 Å, +0.7; none at 3.75 Å, half at 3.84 Å and all at 5.24 Å, +2.2; half at 3.75 Å, none at 3.84 Å and none at 5.24 Å, +4.3; this order (all at 3.75 Å, half at 3.84 Å and none at 5.24 Å), +11.9; all at 3.75 Å, all at 3.84 Å and none at 5.24 Å, +93. With each relaxed and with the full k-points, this state lies 47 meV per Mn below parallel spins. The list leaves out further states, from +9.0 up.", "This order shifts atoms by up to 0.04 Å, which is averaged out in the structure above. Before that averaging, Mn has 6 O (4 at 1.90 to 1.92 and 2 at 2.15 to 2.24 Å).", "Band gap (PBEsol): 0.42 eV, indirect. The least direct gap is 0.56 eV. That is in the zone of the magnetic cell, which is twice as large as the crystal's primitive cell and folds its bands."]}, "run_times": {"this_calculation": ["Our DFT code, PBEsol single point, 9 runs (20 atoms, spin-polarised): from 15 s (54 k-points) to 31 s (96 k-points, light settings) on 4 vCPUs (AMD EPYC), summing to 3.7 min.", "Our DFT code, PBEsol single point, 24 runs (spin-polarised): from 9 s (20 atoms, 180 k-points) to 86 s (40 atoms, 96 k-points) on 16 vCPUs, summing to 11 min.", "Our DFT code, PBEsol relaxation, 8 runs (spin-polarised): from 2.4 min (20 atoms, 180 k-points, 8 steps) to 20 min (40 atoms, 96 k-points, 13 steps) on 16 vCPUs (Intel Xeon), summing to 68 min.", "Our DFT code, PBEsol single point with band energies, 2 runs (40 atoms, 96 k-points, spin-polarised): 1.7 min (bands at 16 k-points) and 4.0 min (bands at 81 k-points) on 16 vCPUs (Intel Xeon).", "Together these used 23 vCPU-hours."]}}